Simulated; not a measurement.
{"material": "amorphous Hf₆₀Al₄₀ oxide", "family": "amorphous high-κ oxides", "design": {"base": "Hf", "second": "Al", "second_percent": 40, "third": null, "third_percent": 0, "fourth": null, "fourth_percent": 0, "nitrogen": 0}, "nominal_atomic_percent": {"Al": 14.29, "Hf": 21.43, "O": 64.29}, "method": "One cell of this glass, which learned potentials quenched from the melt and DFT then relaxed. One cell's values scatter about the glass's. Springs kept the hot anions from pairing. So fast a quench leaves more disorder than a real glass has, and the composition may really crystallise or unmix. VASP then calculated the cells in r²SCAN+rVV10 at one k-point, without spin. A cell counts as relaxed if no force is over 0.15 eV/Å. A learned potential proposes how the ions follow a strain or a field, and directions in which it slides are pinned. That can leave one cell's modulus a fifth too high. The moduli are Voigt's averages, an upper bound. Neighbours are counted within 1.32 times the cation's usual distance to its three nearest anions, and their means are over the cations. The mean bond length averages each kind of bond's median. The formation energy is from the elements' crystals and molecules, whose runs had their own cutoff and k-meshes, with no correction. The electrons' responses are plain r²SCAN's. The spectrum is of independent electrons on a finer mesh, with the empty bands raised by HSE06's shift. Tauc's line is fitted where α is 30,000 to 200,000 per cm, and no gap is given where it ends well below the cells' lowest transitions. The index is at 633 nm, from ε∞ in a finite field, with that spectrum's dispersion.", "check_against_measurements": {"summary": "Against measurements on dense films and bulk glasses of oxides and oxynitrides, this method's mean error, and its root-mean-square error in a change, were: density 1% low and 5% (45 cases); Young's modulus 18% low and 21% (29 cases); index 1% high and 3% (34 cases); dielectric constant κ 3% low and 37% (76 cases); Tauc gap 13% low and 23% (31 cases, and 1 with no value). Over amorphous materials of all sorts, they were 1% high and 2% for 50 bond lengths, and 1% high and 13% for 53 coordination numbers. No formation energy or thermal conductivity was compared.", "properties": {"density": {"bar": "met", "least_change_taken_as_resolved": "12%"}, "Young's modulus": {"bar": "missed, with an error in a change of 21% (23% among films), against a bar of 11% and 64% for predicting no change", "least_change_taken_as_resolved": "26%"}, "refractive index": {"bar": "missed, with an error in a change of 4.1% among films, against a bar of 3.5% and 19% for predicting no change", "least_change_taken_as_resolved": "7%"}, "dielectric constant κ": {"bar": "missed, with an error in a change of 37% (45% among films), against a bar of 15% and 90% for predicting no change", "least_change_taken_as_resolved": "57%"}, "Tauc gap": {"bar": "missed, with an error in a change of 23%, against a bar of 9% and 39% for predicting no change", "least_change_taken_as_resolved": "26%"}, "mean bond length": {"bar": "missed, with an error in a change of 2.7% among films, against a bar of 2% and 22% for predicting no change", "least_change_taken_as_resolved": "4%"}, "mean coordination number": {"bar": "missed, with an error in a change of 13% (15% among films), against a bar of 10% and 69% for predicting no change", "least_change_taken_as_resolved": "17%"}}}, "atoms_in_the_cell": {"Al": 14, "Hf": 21, "O": 63}, "density_g_per_cm3": 7.07, "youngs_modulus_gpa": 152.922, "mean_coordination": 5.629, "mean_bond_length_angstrom": 2.008, "formation_energy_ev_per_atom": -3.535, "bulk_modulus_gpa": 131.938, "shear_modulus_gpa": 58.509, "failures": [], "structure_from_the_learned_potential": {"cubic_cell_side_angstrom": 10.652, "positions_angstrom": {"Al": [[3.414, 7.196, 5.773], [4.884, 2.114, 8.121], [4.859, 1.706, 0.861], [7.501, 6.271, 8.433], [8.927, 1.721, 4.184], [1.273, 9.385, 9.028], [5.246, 10.281, 9.248], [2.328, 1.671, 2.757], [3.606, 4.853, 0.931], [9.385, 5.26, 3.114], [6.524, 8.248, 6.042], [5.79, 4.195, 9.985], [1.955, 1.204, 9.018], [0.175, 6.842, 9.053]], "Hf": [[4.96, 4.717, 6.593], [0.497, 3.709, 0.377], [5.707, 0.492, 3.168], [7.967, 6.259, 0.757], [2.392, 5.045, 3.582], [8.504, 8.534, 3.706], [3.514, 7.384, 9.138], [6.818, 0.736, 6.222], [2.776, 2.411, 5.886], [6.23, 8.935, 0.914], [5.893, 5.86, 3.445], [8.216, 1.599, 9.399], [0.855, 9.833, 4.341], [0.945, 4.238, 7.801], [8.52, 9.124, 9.082], [10.565, 0.431, 1.266], [8.17, 4.243, 5.729], [10.125, 1.196, 6.959], [8.099, 2.968, 1.655], [3.592, 10.05, 6.368], [0.052, 6.399, 5.565]], "O": [[6.472, 1.801, 1.707], [0.871, 6.394, 7.455], [2.897, 9.217, 8.144], [1.995, 6.326, 5.09], [7.995, 8.23, 0.197], [0.873, 0.198, 7.936], [10.036, 9.545, 2.731], [4.084, 5.498, 2.493], [7.179, 1.311, 4.236], [4.997, 0.283, 5.046], [4.585, 1.221, 9.773], [8.837, 5.882, 4.758], [6.335, 4.428, 4.866], [8.873, 3.53, 3.715], [10.175, 8.283, 5.017], [7.123, 4.794, 2.121], [1.625, 7.715, 9.804], [0.399, 5.384, 3.648], [10.363, 8.577, 8.596], [7.047, 9.605, 2.696], [6.766, 7.364, 4.496], [4.772, 8.386, 5.973], [4.306, 5.84, 4.9], [4.971, 10.416, 1.335], [2.749, 4.24, 6.79], [8.87, 6.941, 2.487], [2.268, 0.566, 5.208], [0.548, 5.157, 9.619], [0.892, 2.574, 6.55], [6.608, 5.765, 9.88], [4.93, 3.855, 8.512], [1.955, 4.642, 1.516], [1.532, 0.021, 10.311], [1.59, 0.053, 2.705], [4.913, 8.652, 9.893], [4.029, 1.69, 2.482], [7.25, 3.189, 10.335], [9.605, 2.533, 8.357], [2.374, 8.724, 5.349], [1.178, 2.138, 1.508], [1.536, 2.864, 9.389], [6.997, 5.147, 7.194], [9.572, 2.33, 0.299], [9.499, 4.73, 1.311], [4.649, 3.5, 0.536], [3.887, 5.864, 10.258], [9.008, 6.505, 9.342], [8.483, 0.101, 7.725], [6.886, 10.354, 9.897], [3.964, 6.474, 7.399], [6.682, 1.909, 7.985], [10.155, 0.584, 4.957], [9.194, 1.366, 2.478], [8.505, 2.219, 5.95], [7.525, 9.594, 5.491], [9.983, 4.694, 6.61], [9.388, 10.572, 10.288], [3.217, 1.355, 7.69], [2.351, 3.08, 3.973], [7.262, 7.878, 7.686], [5.364, 10.46, 7.506], [4.816, 2.686, 6.263], [6.2, 7.101, 1.698]]}}, "structure_relaxed_by_dft": {"cubic_cell_side_angstrom": 10.644, "positions_angstrom": {"Al": [[3.407, 7.183, 5.769], [4.88, 2.118, 8.113], [4.854, 1.696, 0.86], [7.492, 6.266, 8.431], [8.921, 1.723, 4.192], [1.271, 9.378, 9.024], [5.241, 10.266, 9.245], [2.317, 1.676, 2.75], [3.591, 4.844, 0.927], [9.362, 5.262, 3.106], [6.507, 8.236, 6.04], [5.781, 4.19, 9.979], [1.963, 1.201, 9.008], [0.178, 6.839, 9.038]], "Hf": [[4.964, 4.706, 6.576], [0.486, 3.704, 0.364], [5.705, 0.498, 3.168], [7.971, 6.261, 0.759], [2.378, 5.034, 3.569], [8.493, 8.531, 3.722], [3.511, 7.383, 9.128], [6.808, 0.739, 6.227], [2.782, 2.401, 5.875], [6.237, 8.929, 0.915], [5.883, 5.852, 3.437], [8.206, 1.593, 9.402], [0.85, 9.826, 4.338], [0.962, 4.242, 7.785], [8.513, 9.115, 9.063], [10.553, 0.432, 1.266], [8.173, 4.246, 5.723], [10.118, 1.205, 6.96], [8.093, 2.964, 1.663], [3.587, 10.038, 6.357], [0.057, 6.396, 5.546]], "O": [[6.461, 1.816, 1.722], [0.886, 6.391, 7.441], [2.899, 9.212, 8.149], [1.995, 6.315, 5.075], [7.994, 8.226, 0.194], [0.88, 0.198, 7.93], [10.019, 9.539, 2.728], [4.082, 5.474, 2.487], [7.18, 1.299, 4.241], [4.975, 0.285, 5.041], [4.589, 1.223, 9.76], [8.827, 5.891, 4.754], [6.33, 4.417, 4.862], [8.867, 3.532, 3.723], [10.166, 8.284, 5.011], [7.147, 4.799, 2.144], [1.619, 7.708, 9.803], [0.385, 5.37, 3.644], [10.359, 8.575, 8.579], [7.027, 9.591, 2.706], [6.76, 7.352, 4.497], [4.76, 8.38, 5.951], [4.312, 5.842, 4.897], [4.983, 10.431, 1.31], [2.768, 4.236, 6.765], [8.864, 6.944, 2.486], [2.244, 0.558, 5.213], [0.534, 5.151, 9.6], [0.903, 2.574, 6.553], [6.612, 5.751, 9.879], [4.926, 3.855, 8.503], [1.938, 4.641, 1.508], [1.529, 0.025, 10.307], [1.578, 0.062, 2.703], [4.919, 8.632, 9.889], [4.018, 1.686, 2.479], [7.238, 3.184, 10.338], [9.592, 2.535, 8.356], [2.366, 8.709, 5.344], [1.164, 2.144, 1.509], [1.537, 2.862, 9.374], [7.0, 5.141, 7.192], [9.563, 2.32, 0.299], [9.494, 4.73, 1.302], [4.642, 3.493, 0.536], [3.879, 5.858, 10.249], [9.003, 6.516, 9.322], [8.483, 0.104, 7.72], [6.887, 10.351, 9.882], [3.974, 6.471, 7.396], [6.675, 1.903, 7.986], [10.143, 0.588, 4.957], [9.189, 1.376, 2.487], [8.496, 2.22, 5.954], [7.517, 9.579, 5.497], [9.986, 4.69, 6.595], [9.378, 10.559, 10.281], [3.22, 1.35, 7.677], [2.347, 3.069, 3.965], [7.242, 7.871, 7.687], [5.367, 10.433, 7.501], [4.83, 2.67, 6.257], [6.193, 7.092, 1.703]]}}, "run_times": ["melt and quench on the learned potential PET-MAD-S 1.6 (with VASP's single points, to correct its pressure), 6 runs (98 atoms): 2,858 to 6,653 s each on 4 vCPUs (Intel Xeon).", "r²SCAN+rVV10 relaxation in VASP, 6 runs (98 atoms): 214 to 661 s each on 16 vCPUs (AMD EPYC).", "r²SCAN response to a field in VASP, 4 runs (98 atoms): 679 to 1,052 s each on 16 vCPUs (AMD EPYC).", "r²SCAN+rVV10 force constants in VASP, 4 runs (98 atoms): 502 to 835 s each on 16 vCPUs (AMD EPYC, Intel Xeon).", "r²SCAN+rVV10 elastic constants in VASP, 6 runs (98 atoms): 695 to 1,379 s each on 16 vCPUs (AMD EPYC, Intel Xeon).", "HSE06 levels in VASP, 4 runs (98 atoms): 125 to 181 s each on 16 vCPUs (AMD EPYC).", "r²SCAN optical spectrum in VASP, 4 runs (98 atoms): 430 to 531 s each on 16 vCPUs (AMD EPYC)."]}